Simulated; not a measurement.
{"formula": "Y2Co2Ge2C", "space_group": "C2/m", "property": "relaxed structure and formation energy", "method": {"name": "r²SCAN", "program": "dft", "known_error": "On magnetic metals in our tests, it missed measured formation enthalpies by 0.08 eV per atom and volumes by 2% on average. Its competing phases and elements may have used any of our builds. Put on one zero, their energies agreed within 0.13 meV per atom in nine of ten, but about one magnetic run in fifty ended in another state."}, "notes": ["A learned potential took the relaxation's first steps, and DFT finished it. No distortion of lower symmetry was looked for, except any that an order of spins or orbitals brings, so the crystal may be unstable against one.", "The hull is built from a list of measured and predicted phases of these elements, in the same method. Most of those were relaxed by a learned potential and then loosely by DFT, which in a few left the potential's cell as it was.", "In our tests the cohesive energies of 22 transition metals missed by 0.4 eV per atom on average, and a compound carries its elements' errors in proportion.", "The states at the Fermi level are averaged over about 0.1 eV.", "Our list of phases has no other structure of this formula, so none was compared.", "r²SCAN puts the magnetic metals Cr, Fe and Co too low in energy beside many of their compounds, so one that has been made can seem unstable, most of all where that element is among its competing phases. In our tests, the formation energies of CoSb, Co₂P, Zr₂Co, HfCo₂, FeGe, FeSi and Cr₃Si lay about 0.1 to 0.2 eV per atom above measured ones, but those of Pt's alloys with Cr or Fe (CrPt₃, FePt, FePt₃ and Fe₃Pt) lay about as far below.", "r²SCAN can give a metal moments that are too large, or that the real one lacks, and can choose the wrong order."], "values": {"formation_energy_eV_per_atom": -0.625, "energy_above_hull_meV_per_atom": 0, "cohesive_energy_eV_per_atom": 5.35, "band_gap_eV": 0.0, "states_at_fermi_level_per_eV_per_atom": 0.48, "unenhanced_sommerfeld_coefficient_mJ_per_K2_per_mol_of_atoms": 1.13, "density_g_per_cm3": 6.7, "volume_Å3_per_atom": 16.04, "magnetic_order": "antiferromagnetic", "kind_of_order_is_decided_in_this_method": true, "net_moment_μB_per_formula_unit": 0.0, "dimensions_of_bonding": 3, "is_polar": false, "nearest_neighbours_Å": {"Co–C": 1.76, "Co–Ge": 2.36, "Y–C": 2.58}, "neighbours": {"Y": "2 C at 2.58 Å (99° apart), 5 Ge (1 at 2.99, 2 at 3.02 and 2 at 3.08 Å), 6 Co (2 at 3.01, 3 at 3.24 and 1 at 3.33 Å) and 1 Y at 3.36 Å [1 more Ge at 3.58 Å]", "Co": "1 C at 1.76 Å, 3 Ge (2 at 2.36 and 1 at 2.39 Å), 2 Co at 2.91 Å and 6 Y (2 at 3.01, 3 at 3.24 and 1 at 3.33 Å)", "Ge": "3 Co (2 at 2.36 and 1 at 2.39 Å), 1 Ge at 2.79 Å and 5 Y (1 at 2.99, 2 at 3.02 and 2 at 3.08 Å) [1 more Y at 3.58 Å]", "C": "2 Co at 1.76 Å (180° apart) and 4 Y at 2.58 Å [CCo₂Y₄ octahedron, angles 81 to 99°]"}, "lowest_mixture_of_other_formulas": [{"formula": "YCo2GeC", "space_group": "Cmcm", "share_of_atoms": 0.714, "formation_energy_eV_per_atom": -0.444, "structure_is_from": "Alexandria"}, {"formula": "YGe", "space_group": "Cmcm", "share_of_atoms": 0.286, "formation_energy_eV_per_atom": -0.977, "structure_is_from": "the Materials Project"}], "energy_above_that_mixture_meV_per_atom": -28}, "structure": {"cell": {"a": 10.728, "b": 3.926, "c": 6.833, "beta": 128.71}, "sites": [["Y", "4i", 0.4411, 0, 0.7069], ["Co", "4i", 0.1918, 0, 0.0831], ["Ge", "4i", 0.1624, 0, 0.7061], ["C", "2a", 0, 0, 0]], "relaxed_in": "r²SCAN", "before_relaxation": {"source": "a calculated one from the Open Quantum Materials Database", "space_group": "C2/m", "cell": {"a": 10.737, "b": 3.923, "c": 6.853, "beta": 128.33}, "sites": [["Y", "4i", 0.4397, 0, 0.7066], ["Co", "4i", 0.1912, 0, 0.0811], ["Ge", "4i", 0.162, 0, 0.7034], ["C", "2a", 0, 0, 0]]}}, "notes_on_the_results": {"notes": ["The formation energy is relative to hcp Y (ferromagnetic in r²SCAN, unlike the real metal; the moments lower that metal by about 40 meV per Y atom), ferromagnetic fcc Co (lower in r²SCAN than its usual form), diamond Ge and graphite.", "The relaxed crystal is itself among the listed phases, one from OQMD."]}, "run_times": {"relaxation_and_ground_state": ["The learned potential PET-OMat, first guess at the structure, which DFT may not use (7 atoms): 7 s on 4 vCPUs (Intel Xeon).", "r²SCAN single point, 7 runs (7 atoms): from 10 s (288 k-points, light settings) to 81 s (288 k-points, spin-polarised, light settings) on 4 vCPUs (AMD EPYC), summing to 2.7 min.", "r²SCAN single point, 14 runs: from 12 s (7 atoms, 882 k-points) to 78 s (14 atoms, 576 k-points, spin-polarised) on 16 vCPUs (AMD EPYC), summing to 6.0 min.", "r²SCAN relaxation, 6 runs (spin-polarised): from 26 s (7 atoms, 360 k-points, 5 steps) to 49 s (14 atoms, 225 k-points, 5 steps) on 16 vCPUs (AMD EPYC), summing to 3.6 min.", "r²SCAN single point with band energies (14 atoms, 576 k-points, bands at 264 k-points, spin-polarised): 55 s on 16 vCPUs (AMD EPYC).", "Together these used 3.0 vCPU-hours."]}}